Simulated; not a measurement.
{"formula": "BaNbVO6", "space_group": "P3", "property": "surface energy and band edges", "of": {"face": "(1 0 -1 0)", "terminations": ["half a plane of BaO2, with Nb at 1.54 Å beneath it as cut", "half a plane of BaO2, with V at 1.46 Å beneath it as cut"]}, "method": {"name": "r²SCAN on a slab, with HSE06 for the band edges that are marked so", "program": "dft", "known_error": "In our tests on ten faces, ionisation energies were on average 0.4 eV off in HSE06 and 0.8 in r²SCAN, and up to 1.1 and 1.7 too low (MgO), and seven faces' affinities 0.3 and 0.4 eV off on average, and up to 0.9 and 1.2; the surface energy is untested."}, "notes": ["The band edges are the crystal's own, and leave out the face's states in the gap, which either side may hold.", "The cut leaves half of one plane on each side, and a face that ends in a whole plane can have very different values.", "The slab's two sides differ, so its energy and stress are their means, and any pair of numbers is in the order of the terminations.", "The slab is bare and stoichiometric. A learned potential (PET-OMat) chose its cut and starting positions, from which r²SCAN relaxed it, with its middle held. A reconstruction may have been missed.", "The remaining notes are on the crystal's structure and ground state.", "In our tests on thirteen oxides of pentavalent V, the gap in r²SCAN was from 13% narrower than the measured one to 30% wider, and more often wider."], "caution": "Some of these results are doubtful; see the notes after them.", "structure": {"cell": {"a": 5.203, "c": 5.691}, "sites": [["Ba", "1a", 0, 0, 0], ["Nb", "1b", "1/3", "2/3", 0.4543], ["V", "1c", "2/3", "1/3", 0.5493], ["O", "3d", 0.3961, 0.0156, 0.3083], ["O", "3d", 0.4084, 0.397, 0.6957]], "relaxed_in": "r²SCAN", "starting_structure": "a calculated one from the Alexandria database", "slab": {"atoms": 90, "thickness_A": 22.5, "surface_cell": {"a": 5.2, "b": 11.38, "gamma": 90.0}}}, "values": {"mean_surface_energy_J_per_m2": 0.59, "ionisation_energy_eV": [6.72, 6.59], "electron_affinity_eV": [3.67, 3.55], "ionisation_energy_hse06_eV": [7.46, 7.31], "electron_affinity_hse06_eV": [3.24, 3.09], "empty_surface_states_below_conduction_bottom_eV": 0.24, "mean_tensile_surface_stress_averaged_over_directions_N_per_m": -0.6, "outer_atoms_move_out_from_slab_middle_A": [{"O": {"least": -0.15, "greatest": 0.14}, "Ba": -0.29}, {"O": -0.04, "Ba": -0.53}]}, "ground_state": {"method": "r²SCAN", "program": "dft", "energy_above_hull_meV_per_atom": 58, "magnetic_order": "none"}, "notes_on_the_results": {"notes": ["The surface stress isn't converged with thickness: a thinner slab gives -0.4 N/m.", "The cut breaks 6.8 Ba–O (2.68 to 2.72 Å), 3.4 Nb–O (1.87 to 2.13 Å) and 3.4 V–O (1.75 to 2.07 Å) bonds per nm², for the two new faces together."]}, "run_times": {"this_property": ["The learned potential PET-OMat, first guess at the structure, which DFT may not use (9 atoms): 10 s on 4 vCPUs (AMD EPYC).", "The learned potential PET-OMat, screening and relaxations of candidate slabs, 5 runs (at most 128 atoms): from 88 s (1 face) to 6.8 min (13 faces) on 16 vCPUs, summing to 15 min.", "r²SCAN single point, 10 runs (cell with vacuum): from 12 s (36 atoms, 12 k-points) to 49 s (90 atoms, 8 k-points) on 16 vCPUs, summing to 4.4 min.", "r²SCAN single point, 5 runs: from 16 s (9 atoms, 84 k-points) to 33 s (18 atoms, 48 k-points) on 4 vCPUs (Intel Xeon), summing to 2.1 min.", "r²SCAN relaxation in a fixed cell, 4 runs (cell with vacuum): from 22 s (54 atoms, 6 k-points, 9 steps) to 77 s (90 atoms, 8 k-points, 10 steps) on 16 vCPUs, summing to 2.8 min.", "r²SCAN single point with band energies, 2 runs (bands at 22 k-points, cell with vacuum): 39 s (54 atoms, 12 k-points) and 1.7 min (90 atoms, 8 k-points) on 16 vCPUs (AMD EPYC).", "r²SCAN single point with band energies (9 atoms, 4×4×4 k-mesh, bands at 1 k-point): 8 s on 4 vCPUs (Intel Xeon).", "HSE06 single point with band energies (9 atoms, 4×4×4 k-mesh, bands at 4 k-points): 17 s on 16 vCPUs (AMD EPYC).", "HSE06 single point (54 atoms, 6 k-points, cell with vacuum): 6.4 min on 16 vCPUs (Intel Xeon).", "Together these used 8.5 vCPU-hours.", "These runs were for 5 cuts of its faces together."]}}